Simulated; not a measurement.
{"formula": "Tl2AuAsS4", "space_group": "P2_1/m", "property": "electric field gradients and quadrupole couplings", "method": {"name": "r²SCAN+rVV10", "program": "dft", "known_error": "These runs use's own PAW data, which differ from the ground state's."}, "notes": ["The gradients are for atoms at rest. Vzz is the tensor's principal value of largest size. A coupling is the size of eQVzz/h, for the isotope's tabulated quadrupole moment Q (Stone, IAEA, INDC(NDS)-0833, 2021). A site's number counts its element's sites in the structure's order.", "Spin–orbit coupling is left out, which can move the gradients at and beside Tl and Au. In our tests it moved some heavy elements' by next to nothing, and Bi's in Bi₂Se₃ by over half.", "We haven't compared a gradient at Tl1 and Tl2 with measurement, so the known error doesn't cover it.", "The remaining notes are on the crystal's structure and ground state.", "Without spin–orbit coupling, a narrow gap in r²SCAN+rVV10 of a compound of Sb, Te, Hg or Tl can be too wide as well as too narrow."], "caution": "Some of these results are doubtful; see the notes after them.", "values": {"sites": {"Tl1": {"Vzz_1e21_V_per_m2": -7.94, "asymmetry": 0.41}, "Tl2": {"Vzz_1e21_V_per_m2": -6.02, "asymmetry": 0.4}, "Au": {"Vzz_1e21_V_per_m2": -51.0, "asymmetry": 0.45, "Vzz_axis": "towards a neighbouring S", "isotope": "197Au", "quadrupole_coupling_size_MHz": 674, "highest_NQR_line_MHz": 348}, "As": {"Vzz_1e21_V_per_m2": 4.01, "asymmetry": 0.95, "isotope": "75As", "quadrupole_coupling_size_MHz": 30.1, "highest_NQR_line_MHz": 17.2}, "S1": {"Vzz_1e21_V_per_m2": 20.6, "asymmetry": 0.14, "isotope": "33S", "quadrupole_coupling_size_MHz": 34.5, "highest_NQR_line_MHz": 17.3}, "S2": {"Vzz_1e21_V_per_m2": 21.9, "asymmetry": 0.03, "isotope": "33S", "quadrupole_coupling_size_MHz": 36.7, "highest_NQR_line_MHz": 18.3}, "S3": {"Vzz_1e21_V_per_m2": 17.4, "asymmetry": 0.77, "isotope": "33S", "quadrupole_coupling_size_MHz": 29.3, "highest_NQR_line_MHz": 16.0}}}, "structure": {"cell": {"a": 6.471, "b": 6.795, "c": 9.219, "beta": 93.38}, "sites": [["Tl", "2e", 0.2038, 0.25, 0.4588], ["Tl", "2e", 0.5722, 0.25, 0.8508], ["Au", "2a", 0, 0, 0], ["As", "2e", 0.7048, 0.25, 0.2751], ["S", "2e", 0.4099, 0.25, 0.1531], ["S", "2e", 0.6882, 0.25, 0.5064], ["S", "4f", 0.1186, 0.0193, 0.7702]], "relaxed_in": "r²SCAN+rVV10", "starting_structure": "a guess, made by putting other elements into another crystal's structure, and relaxing or resizing it with learned potentials"}, "ground_state": {"method": "r²SCAN+rVV10", "program": "dft", "energy_above_hull_meV_per_atom": 3, "magnetic_order": "none"}, "notes_on_the_results": {"notes": ["By Löwdin's projections in the DFT code, Au's d orbitals hold 9.64 electrons, and dxy + dx²−y² − (dxz + dyz)/2 − dz² is +0.25, with z along the axis of Vzz. These counts move charge from anions to cations, so they compare only between sites with like neighbours, and to about 0.03 electron. A positive imbalance makes Vzz more positive, but uneven p orbitals, which aren't counted, often outweigh it.", "The gradient at Au is less sure than the known error says. Those of linear gold(I) were 11 to 38% too small, and those of square-planar gold(III) up to 1.9 mm/s off, most of all where the measured one is near zero.", "Where the asymmetry is near 1, Vzz's sign and axis say little."]}, "run_times": {"this_property": ["r²SCAN+rVV10 single point with electric field gradients (16 atoms, 96 k-points): 31 s on 4 vCPUs (Intel Xeon).", "r²SCAN+rVV10 single point (16 atoms, 96 k-points): 26 s on 16 vCPUs (Intel Xeon).", "Together these used 9.0 vCPU-minutes."]}}